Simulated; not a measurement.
{"material": "Ba₀.₅Sr₀.₅TiO₃/Ba₀.₅Ca₀.₅Hf₀.₇₅Ge₀.₂₅O₃ on SrHf₀.₂₅Ti₀.₇₅O₃(001)", "family": "junctions of perovskite oxides", "design": {"substrate": "SrHf0.25Ti0.75O3", "face": "001", "first": "Ba0.5Sr0.5TiO3", "second": "Ba0.5Ca0.5Hf0.75Ge0.25O3"}, "junction": "Ba₀.₅Sr₀.₅TiO₃/Ba₀.₅Ca₀.₅Hf₀.₇₅Ge₀.₂₅O₃ on SrHf₀.₂₅Ti₀.₇₅O₃(001)", "structure": "perovskite", "substrate": "SrHf₀.₂₅Ti₀.₇₅O₃", "face": "(001)", "method": {"program": "dft", "version": "0.2.0 for most permittivities and relaxations of superlattices", "settings": "PAW at 520 eV. Each layer is relaxed in r²SCAN as a strained bulk crystal. Its band edges are those of a dielectric-dependent hybrid, which is PBE0 with its share of exact exchange set once to the inverse of the layer's electronic permittivity in r²SCAN. r²SCAN adds the shifts from a finer k-mesh and from spin–orbit coupling. The potentials at the atoms of an r²SCAN superlattice line up the two layers, whose middles are held while the interfaces relax, and the barriers are the mean of its two interfaces'."}, "check_against_measurements": {"summary": "The barrier for holes was compared with five measured junctions (Schafranek et al., 2011; Treske et al., 2015; Baniecki et al., 2017; Kim et al., 2019; Hoffmann et al., 2026), which are too few for a verdict. Two of the five are photoemission values that their authors think 0.3 and 0.4 eV too small, and two more junctions were left out since laboratories disagree. Its mean error was 0.58 eV in a value, more than the measured values' mean size of 0.34 eV, and 0.43 eV in a change between two junctions, which beats predicting no change (0.73 eV) only through one of the five. Two barriers calculated as 1.1 eV were measured as 0.16 and 0.30 eV, and one calculated as −0.54 eV as 0.15 eV. HSE06, which hadn't been chosen beforehand, did better on the same five, with 0.37 eV in a value and 0.16 eV in a change. The barrier for electrons did worse than predicting no change, with a mean error of 1.2 eV on six junctions, whose values were derived from valence offsets and gaps, or from tunnelling fits that their authors call underestimates (Kim et al., 2017 and 2019; Cho et al., 2021). Alloys and the gaps are unchecked.", "properties": {"barrier for holes": {"bar": "missed, with too few cases, an error in a change of 0.43 eV, against a bar of 0.35 and 0.73 for predicting no change, and an error in a value of 0.58 eV, against a bar of 0.17", "least_change_taken_as_resolved": "0.75 eV"}}, "failed": {"barrier for electrons": "an error in a change of 0.83 eV, against a bar of 0.13 and 0.27 for predicting no change"}}, "warnings": "An alloy is one small ordered cell, the interfaces are undoped, and the atoms don't vibrate. Whether a layer could be grown, or would relax its strain, separate or take another structure, is untested. Each bulk layer keeps a centre of inversion, so a ferroelectric is calculated unpolarised. The superlattice's free planes can polarise. In five junctions with a titanate, barring their moves in the plane changed the r²SCAN line-up by up to 0.05 eV. Relaxed in the DFT code's r²SCAN, eleven alloys' lattice constants lay from 0.1% below to 0.8% above the interpolated ones, so an alloy's strains can be out by that much. Two B cations in equal amounts are in rock-salt order, whose gap may be far from a random alloy's. The layers share an AO plane at one interface and a BO₂ plane at the other, and the barriers are the mean of the two. Those planes leave no charge even where the cations' valences differ, so any electron gas is left out.", "definitions": "The barrier for electrons is the second layer's conduction edge less the first's, and that for holes is the first's valence edge less the second's. Of the four methods, the last is the result, and the only one that the check against measurements speaks of. The substrate only sets the lattice in the plane. Strain is positive under tension, against a lattice that in an alloy is interpolated linearly between calculated ones.", "barriers_from_the_first_layer_into_the_second_eV": {"r²SCAN": {"electrons": 2.177, "holes": 0.203}, "HSE06": {"electrons": 2.128, "holes": 0.262}, "dielectric-dependent hybrid": {"electrons": 2.354, "holes": 0.627}, "that hybrid with spin–orbit coupling": {"electrons": 2.341, "holes": 0.599}}, "calculated_alignment": "straddling (type I)", "layers": [{"material": "Ba₀.₅Sr₀.₅TiO₃", "is_an_ordered_model_of_an_alloy": true, "strains_along_the_cell_vectors_in_the_plane_percent": [0.04, 0.04], "principal_strains_in_the_plane_percent": [0.04, 0.04], "strain_along_the_growth_percent": -0.05, "mean_bonds_A": {"Ti–O": 1.975}, "mean_B_O_B_angles_degrees": {"in the plane": 178.2, "across the plane": 180.0}, "electronic_permittivity_r2scan": 5.85, "share_of_exact_exchange": 0.171, "orbitals_of_the_edges_r2scan": {"valence": {"O 2p": 1.0}, "conduction": {"Ti 3d": 0.999}}, "gap_eV": {"r²SCAN": 2.212, "HSE06": 3.274, "dielectric-dependent hybrid": 3.301, "that hybrid with spin–orbit coupling": 3.285}, "structure_before_relaxing_A": {"symbols": ["O", "O", "O", "O", "O", "O", "O", "O", "O", "O", "O", "O", "Ti", "Ti", "Ti", "Ti", "Ba", "Sr", "Ba", "Sr"], "cell": [[5.588, 0.0, 0.0], [0.0, 5.588, 0.0], [0.0, 0.0, 7.898303]], "positions": [[1.2573, 1.5367, -0.197453], [4.0513, 1.2573, 0.197453], [1.5367, 4.3307, -0.197453], [4.3307, 4.0513, 0.197453], [0.279407, 0.0, 1.974576], [2.514593, 2.794, 1.974576], [1.2573, 1.5367, 4.146604], [4.0513, 1.2573, 3.751699], [1.5367, 4.3307, 4.146604], [4.3307, 4.0513, 3.751699], [-0.279407, 0.0, 5.923728], [3.073407, 2.794, 5.923728], [0.0, 0.0, 0.0], [2.794, 2.794, 0.0], [0.0, 0.0, 3.949152], [2.794, 2.794, 3.949152], [2.794, 0.0, 1.974576], [0.0, 2.794, 1.974576], [2.794, 0.0, 5.923728], [0.0, 2.794, 5.923728]]}, "structure_after_relaxing_A": {"symbols": ["O", "O", "O", "O", "O", "O", "O", "O", "O", "O", "O", "O", "Ti", "Ti", "Ti", "Ti", "Ba", "Sr", "Ba", "Sr"], "cell": [[5.588, 0.0, 0.0], [0.0, 5.588, 0.0], [0.0, 0.0, 7.896405]], "positions": [[1.375492, 1.418523, 7.896292], [4.212883, 1.418871, 0.000294], [1.375117, 4.169129, 7.896111], [4.212508, 4.169477, 0.000113], [0.000118, -0.00025, 1.974101], [2.793635, 2.794212, 1.974101], [1.375492, 1.418523, 3.948316], [4.212883, 1.418871, 3.947908], [1.375117, 4.169129, 3.948497], [4.212508, 4.169477, 3.948089], [5.587882, 0.00025, 5.922304], [2.794365, 2.793788, 5.922304], [-0.0, -0.0, 0.0], [2.794, 2.794, 0.0], [-0.0, -0.0, 3.948203], [2.794, 2.794, 3.948203], [2.793966, -9.2e-05, 1.974101], [4e-06, 2.793997, 1.974101], [2.794034, 9.2e-05, 5.922304], [-4e-06, 2.794003, 5.922304]]}}, {"material": "Ba₀.₅Ca₀.₅Hf₀.₇₅Ge₀.₂₅O₃", "is_an_ordered_model_of_an_alloy": true, "strains_along_the_cell_vectors_in_the_plane_percent": [-1.65, -1.65], "principal_strains_in_the_plane_percent": [-1.65, -1.65], "strain_along_the_growth_percent": 2.03, "mean_bonds_A": {"Hf–O": 2.069, "Ge–O": 1.929}, "mean_B_O_B_angles_degrees": {"in the plane": 161.4, "across the plane": 162.2}, "electronic_permittivity_r2scan": 4.24, "share_of_exact_exchange": 0.236, "orbitals_of_the_edges_r2scan": {"valence": {"O 2p": 0.967, "Hf 5p": 0.005, "Hf 4f": 0.007, "Ba 5p": 0.02}, "conduction": {"O 2s": 0.013, "O 2p": 0.087, "Hf 6s": 0.007, "Hf 5d": 0.867, "Ge 4s": 0.021}}, "gap_eV": {"r²SCAN": 4.592, "HSE06": 5.664, "dielectric-dependent hybrid": 6.281, "that hybrid with spin–orbit coupling": 6.226}, "structure_before_relaxing_A": {"symbols": ["O", "O", "O", "O", "O", "O", "O", "O", "O", "O", "O", "O", "Hf", "Hf", "Hf", "Ge", "Ba", "Ca", "Ba", "Ca"], "cell": [[5.588, 0.0, 0.0], [0.0, 5.588, 0.0], [0.0, 0.0, 8.116837]], "positions": [[1.2573, 1.5367, -0.20291], [4.0513, 1.2573, 0.20291], [1.5367, 4.3307, -0.20291], [4.3307, 4.0513, 0.20291], [0.279415, 0.0, 2.029209], [2.514585, 2.794, 2.029209], [1.2573, 1.5367, 4.261328], [4.0513, 1.2573, 3.855509], [1.5367, 4.3307, 4.261328], [4.3307, 4.0513, 3.855509], [-0.279415, 0.0, 6.087628], [3.073415, 2.794, 6.087628], [0.0, 0.0, 0.0], [2.794, 2.794, 0.0], [0.0, 0.0, 4.058419], [2.794, 2.794, 4.058419], [2.794, 0.0, 2.029209], [0.0, 2.794, 2.029209], [2.794, 0.0, 6.087628], [0.0, 2.794, 6.087628]]}, "structure_after_relaxing_A": {"symbols": ["O", "O", "O", "O", "O", "O", "O", "O", "O", "O", "O", "O", "Hf", "Hf", "Hf", "Ge", "Ba", "Ca", "Ba", "Ca"], "cell": [[5.588, 0.0, 0.0], [0.0, 5.588, 0.0], [-0.01903, 0.018448, 8.199002]], "positions": [[1.050815, 1.745342, 7.826497], [3.888884, 1.097969, -0.010931], [1.680086, 4.50848, 8.209933], [4.518155, 3.861106, 0.372505], [0.129014, 0.312849, 2.063691], [2.516554, 2.664261, 2.139127], [1.356907, 1.556552, 4.351833], [4.119078, 1.464914, 4.10128], [1.449892, 4.141534, 4.097722], [4.212064, 4.049896, 3.847169], [5.439957, -0.294401, 6.135311], [3.052416, 2.942187, 6.059875], [0.0, -0.0, -0.0], [2.794, 2.794, -0.0], [-0.009515, 0.009224, 4.099501], [2.784485, 2.803224, 4.099501], [2.827674, -0.037343, 2.115915], [0.060304, 2.738289, 2.195921], [2.741297, 0.055791, 6.083087], [-0.079334, 2.868159, 6.003081]]}}], "superlattice": {"thicknesses_A": {"Ba₀.₅Ca₀.₅Hf₀.₇₅Ge₀.₂₅O₃": 22.5, "Ba₀.₅Sr₀.₅TiO₃": 25.7}, "atoms_held": [1, 3, 6, 8, 11, 14, 17, 20, 23, 26, 29, 31, 34, 36, 39, 42, 45, 48, 51, 53, 56, 59, 63, 66, 70, 73, 76, 79, 82, 85, 89, 92, 95, 98, 102, 105, 108, 111, 115, 118], "structure_before_relaxing_A": {"symbols": ["O", "O", "O", "O", "O", "O", "O", "O", "O", "O", "O", "O", "O", "O", "O", "O", "O", "O", "O", "O", "O", "O", "O", "O", "O", "O", "O", "O", "O", "O", "O", "O", "O", "Hf", "Hf", "Hf", "Hf", "Hf", "Hf", "Hf", "Hf", "Ge", "Ge", "Ge", "Ba", "Ba", "Ba", "Ca", "Ca", "Ca", "Ba", "Ba", "Ca", "Ca", "Ca", "O", "O", "O", "O", "O", "O", "O", "O", "O", "O", "O", "O", "O", "O", "O", "O", "O", "O", "O", "O", "O", "O", "O", "O", "O", "O", "O", "O", "O", "O", "O", "O", "O", "O", "O", "O", "O", "O", "O", "Ti", "Ti", "Ti", "Ti", "Ti", "Ti", "Ti", "Ti", "Ti", "Ti", "Ti", "Ti", "Ti", "Ba", "Ba", "Ba", "Sr", "Sr", "Sr", "Ba", "Ba", "Ba", "Ba", "Sr", "Sr", "Sr"], "cell": [[5.588, 0.0, 0.0], [0.0, 5.588, 0.0], [-0.052332, 0.050732, 48.210572]], "positions": [[1.017512, 1.777626, 47.838067], [1.050815, 1.745342, 7.826497], [1.031785, 1.76379, 16.025499], [3.869854, 1.116417, 8.188071], [3.850824, 1.134865, 16.387073], [1.699116, 4.490032, 0.010931], [1.680086, 4.50848, 8.209933], [1.661056, 4.526928, 16.408935], [4.499125, 3.879554, 8.571507], [4.480095, 3.898002, 16.770509], [0.129014, 0.312849, 2.063691], [0.109984, 0.331297, 10.262693], [0.090954, 0.349745, 18.461695], [2.516554, 2.664261, 2.139127], [2.497524, 2.682709, 10.338129], [2.478494, 2.701157, 18.537131], [1.356907, 1.556552, 4.351833], [1.337877, 1.575, 12.550835], [1.318847, 1.593448, 20.749837], [4.119078, 1.464914, 4.10128], [4.100048, 1.483362, 12.300282], [4.081018, 1.50181, 20.499284], [1.449892, 4.141534, 4.097722], [1.430862, 4.159982, 12.296724], [1.411832, 4.17843, 20.495726], [4.212064, 4.049896, 3.847169], [4.193034, 4.068344, 12.046171], [4.174004, 4.086792, 20.245173], [5.439957, 5.293599, 6.135311], [5.420927, 5.312047, 14.334313], [3.052416, 2.942187, 6.059875], [3.033386, 2.960635, 14.258877], [3.014356, 2.979083, 22.457879], [-0.0, -0.0, -0.0], [5.56897, 0.018448, 8.199002], [5.54994, 0.036896, 16.398004], [2.77497, 2.812448, 8.199002], [2.75594, 2.830896, 16.398004], [5.578485, 0.009224, 4.099501], [5.559455, 0.027672, 12.298503], [5.540425, 0.04612, 20.497505], [2.784485, 2.803224, 4.099501], [2.765455, 2.821672, 12.298503], [2.746425, 2.84012, 20.497505], [2.827674, 5.550657, 2.115915], [2.808644, 5.569105, 10.314917], [2.789614, 5.587553, 18.513919], [0.060304, 2.738289, 2.195921], [0.041274, 2.756737, 10.394923], [0.022244, 2.775185, 18.593925], [2.741297, 0.055791, 6.083087], [2.722267, 0.074239, 14.282089], [5.508666, 2.868159, 6.003081], [5.489636, 2.886607, 14.202083], [5.470606, 2.905055, 22.401085], [1.32316, 1.469255, 24.521244], [1.32316, 1.469255, 32.417649], [1.32316, 1.469255, 40.314054], [4.16055, 1.469603, 24.521651], [4.16055, 1.469603, 32.418056], [4.16055, 1.469603, 40.314461], [4.212883, 1.418871, 0.000294], [1.322784, 4.219861, 24.521063], [1.322784, 4.219861, 32.417468], [1.322784, 4.219861, 40.313873], [4.160175, 4.220209, 24.52147], [4.160175, 4.220209, 32.417875], [4.160175, 4.220209, 40.31428], [4.212508, 4.169477, 0.000113], [5.535786, 0.050482, 26.495458], [5.535786, 0.050482, 34.391863], [5.535786, 0.050482, 42.288268], [2.741302, 2.844944, 26.495458], [2.741302, 2.844944, 34.391863], [2.741302, 2.844944, 42.288268], [1.32316, 1.469255, 28.469673], [1.32316, 1.469255, 36.366078], [1.32316, 1.469255, 44.262483], [4.16055, 1.469603, 28.469265], [4.16055, 1.469603, 36.36567], [4.16055, 1.469603, 44.262075], [1.322784, 4.219861, 28.469854], [1.322784, 4.219861, 36.366259], [1.322784, 4.219861, 44.262664], [4.160175, 4.220209, 28.469446], [4.160175, 4.220209, 36.365851], [4.160175, 4.220209, 44.262256], [5.53555, 0.050982, 22.547256], [5.53555, 0.050982, 30.443661], [5.53555, 0.050982, 38.340066], [5.53555, 0.050982, 46.236471], [2.742033, 2.84452, 30.443661], [2.742033, 2.84452, 38.340066], [2.742033, 2.84452, 46.236471], [5.535668, 0.050732, 24.521357], [5.535668, 0.050732, 32.417762], [5.535668, 0.050732, 40.314167], [2.741668, 2.844732, 24.521357], [2.741668, 2.844732, 32.417762], [2.741668, 2.844732, 40.314167], [2.794, 2.794, -0.0], [5.535668, 0.050732, 28.46956], [5.535668, 0.050732, 36.365965], [5.535668, 0.050732, 44.26237], [2.741668, 2.844732, 28.46956], [2.741668, 2.844732, 36.365965], [2.741668, 2.844732, 44.26237], [2.741634, 0.05064, 26.495458], [2.741634, 0.05064, 34.391863], [2.741634, 0.05064, 42.288268], [5.535672, 2.844729, 26.495458], [5.535672, 2.844729, 34.391863], [5.535672, 2.844729, 42.288268], [2.741702, 0.050824, 22.547256], [2.741702, 0.050824, 30.443661], [2.741702, 0.050824, 38.340066], [2.741702, 0.050824, 46.236471], [5.535664, 2.844735, 30.443661], [5.535664, 2.844735, 38.340066], [5.535664, 2.844735, 46.236471]]}, "structure_after_relaxing_A": {"symbols": ["O", "O", "O", "O", "O", "O", "O", "O", "O", "O", "O", "O", "O", "O", "O", "O", "O", "O", "O", "O", "O", "O", "O", "O", "O", "O", "O", "O", "O", "O", "O", "O", "O", "Hf", "Hf", "Hf", "Hf", "Hf", "Hf", "Hf", "Hf", "Ge", "Ge", "Ge", "Ba", "Ba", "Ba", "Ca", "Ca", "Ca", "Ba", "Ba", "Ca", "Ca", "Ca", "O", "O", "O", "O", "O", "O", "O", "O", "O", "O", "O", "O", "O", "O", "O", "O", "O", "O", "O", "O", "O", "O", "O", "O", "O", "O", "O", "O", "O", "O", "O", "O", "O", "O", "O", "O", "O", "O", "O", "Ti", "Ti", "Ti", "Ti", "Ti", "Ti", "Ti", "Ti", "Ti", "Ti", "Ti", "Ti", "Ti", "Ba", "Ba", "Ba", "Sr", "Sr", "Sr", "Ba", "Ba", "Ba", "Ba", "Sr", "Sr", "Sr"], "cell": [[5.588, 0.0, 0.0], [0.0, 5.588, 0.0], [-0.052332, 0.050732, 48.210572]], "positions": [[1.207772, 1.672387, 48.174176], [1.050815, 1.745342, 7.826497], [1.034609, 1.761012, 16.026561], [3.869854, 1.116417, 8.188071], [3.847434, 1.13354, 16.391433], [1.573507, 4.287299, 0.079739], [1.680086, 4.50848, 8.209933], [1.662688, 4.530453, 16.413847], [4.499125, 3.879554, 8.571507], [4.481399, 3.896797, 16.784277], [0.093154, 0.253844, 2.093096], [0.109984, 0.331297, 10.262693], [0.076173, 0.349154, 18.479404], [2.586322, 2.689692, 2.132956], [2.497524, 2.682709, 10.338129], [2.482784, 2.715332, 18.547972], [1.368926, 1.557933, 4.323145], [1.337877, 1.575, 12.550835], [1.30827, 1.60337, 20.736048], [4.120123, 1.456628, 4.112798], [4.100048, 1.483362, 12.300282], [4.05051, 1.495675, 20.524674], [1.469645, 4.144195, 4.093267], [1.430862, 4.159982, 12.296724], [1.415643, 4.20055, 20.511964], [4.217474, 4.047262, 3.861514], [4.193034, 4.068344, 12.046171], [4.161857, 4.087872, 20.335662], [5.445169, 5.285307, 6.142181], [5.420927, 5.312047, 14.334313], [3.052071, 2.940183, 6.062993], [3.033386, 2.960635, 14.258877], [2.918682, 2.928032, 22.489788], [-0.006999, -0.006654, 0.046842], [5.56897, 0.018448, 8.199002], [5.548856, 0.038448, 16.408753], [2.77497, 2.812448, 8.199002], [2.755288, 2.832443, 16.403096], [5.578169, -0.000593, 4.112829], [5.559455, 0.027672, 12.298503], [5.541193, 0.061414, 20.524668], [2.803096, 2.809344, 4.12085], [2.765455, 2.821672, 12.298503], [2.71895, 2.832579, 20.500237], [2.811718, 5.564938, 2.098925], [2.808644, 5.569105, 10.314917], [2.789442, 5.586113, 18.531869], [0.082034, 2.718569, 2.103328], [0.041274, 2.756737, 10.394923], [0.01144, 2.781887, 18.645592], [2.741344, 0.057083, 6.085823], [2.722267, 0.074239, 14.282089], [5.513683, 2.864642, 5.998791], [5.489636, 2.886607, 14.202083], [5.384323, 2.900462, 22.599298], [1.351194, 1.489924, 24.396533], [1.32316, 1.469255, 32.417649], [1.326491, 1.50754, 40.302517], [4.210828, 1.465395, 24.462218], [4.16055, 1.469603, 32.418056], [4.15841, 1.503618, 40.309998], [4.005317, 1.315093, 0.054523], [1.363421, 4.208529, 24.48518], [1.322784, 4.219861, 32.417468], [1.317539, 4.259401, 40.313546], [4.205981, 4.211848, 24.568046], [4.160175, 4.220209, 32.417875], [4.171217, 4.260957, 40.323937], [4.338806, 3.964264, 0.296474], [5.568065, 0.104597, 26.474271], [5.535786, 0.050482, 34.391863], [5.555346, 0.094045, 42.284833], [2.728127, 2.821058, 26.463434], [2.741302, 2.844944, 34.391863], [2.741255, 2.842759, 42.278309], [1.329892, 1.506976, 28.473199], [1.32316, 1.469255, 36.366078], [1.359436, 1.479487, 44.309124], [4.153715, 1.504319, 28.453038], [4.16055, 1.469603, 36.36567], [4.199347, 1.477209, 44.260788], [1.319411, 4.257631, 28.448946], [1.322784, 4.219861, 36.366259], [1.340092, 4.214561, 44.254337], [4.168947, 4.26033, 28.428519], [4.160175, 4.220209, 36.365851], [4.18057, 4.24324, 44.21011], [5.478542, -0.112653, 22.570203], [5.531348, 0.061107, 30.432829], [5.53555, 0.050982, 38.340066], [5.49415, -0.016347, 46.207403], [2.749183, 2.857664, 30.436177], [2.742033, 2.84452, 38.340066], [2.821421, 2.905711, 46.240461], [5.45006, 0.042217, 24.514455], [5.535668, 0.050732, 32.417762], [5.526804, -0.01371, 40.297418], [2.652406, 2.852875, 24.444893], [2.741668, 2.844732, 32.417762], [2.728301, 2.781188, 40.335533], [2.773881, 2.777472, 0.162932], [5.525589, -0.023886, 28.463752], [5.535668, 0.050732, 36.365965], [5.456877, 0.037501, 44.219922], [2.723327, 2.770836, 28.439571], [2.741668, 2.844732, 36.365965], [2.668601, 2.847905, 44.313949], [2.723345, 0.036026, 26.474585], [2.741634, 0.05064, 34.391863], [2.72119, 0.041602, 42.281441], [5.49839, 2.813329, 26.480019], [5.535672, 2.844729, 34.391863], [5.504939, 2.817023, 42.275154], [2.713195, 0.063008, 22.534953], [2.739386, 0.03768, 30.439634], [2.741702, 0.050824, 38.340066], [2.709268, 0.066701, 46.211336], [5.528762, 2.817678, 30.445527], [5.535664, 2.844735, 38.340066], [5.489609, 2.842631, 46.195574]]}}, "run_times": ["r²SCAN relaxation of a strained layer in the DFT code, 4 runs (20 atoms): 31 to 276 s each on 16 vCPUs (Intel Xeon).", "r²SCAN bands and permittivity of a strained layer in the DFT code, 2 runs (20 atoms): 176 to 193 s each on 16 vCPUs (Intel Xeon).", "r²SCAN, HSE06, dielectric-dependent hybrid and spin–orbit levels of a strained layer in the DFT code, 2 runs (20 atoms): 280 to 285 s each on 16 vCPUs (Intel Xeon).", "r²SCAN relaxation of the superlattice (120 atoms): 485 s on 16 vCPUs (Intel Xeon)."]}